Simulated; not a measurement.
{"formula": "MgIn2", "space_group": "Cmcm", "property": "optical response and colour of a metal", "method": {"name": "r²SCAN", "program": "dft", "known_error": "In our tests on 21 metals, its reflectance near 633 nm missed the measured one by 4 percentage points in the median, but by 19 to 28 in copper, TiN and AuAl₂, and in an earlier test by 38 in VN."}, "notes": ["The spectrum is that of independent particles, without local fields or spin–orbit coupling. The free electrons' damping isn't calculated, but taken as 0.1 eV. The transitions between bands are smeared by 0.1 eV, and their lifetimes, which would smooth peaks and dips, are left out.", "A reflectance is a flat surface's at normal incidence, and the colour is that of its mirror reflection in daylight. They and ε are means over polarisations. The film is free-standing and has that mean ε, and the sunlight is AM1.5G. The sphere is far smaller than the wavelength, and a value for a range is a mean over photon energy.", "The lowest plasmon is taken as the first energy at which ε₁ rises through zero with an ε₂ under 2, or under 5 if that zero is sharp. The strongest peak of energy loss can lie far higher. Over 8 eV ε₁ often grazes zero, so the plasmon can be many eV wide, and another zero could have counted. Its energy hasn't been tested against measurement."], "caution": "The crystal's structure or ground state is in some doubt; see the notes after the results.", "values": {"unscreened_plasma_energy_of_free_electrons_eV": 8.24, "least_unscreened_plasma_energy_over_polarisations_eV": 7.34, "polarisation_of_plasmon_and_onset": "along c", "lowest_plasmon_eV": 11.23, "interband_onset_eV": null, "reflectance_percent": {"450 nm": 91, "550 nm": 91, "633 nm": 91, "650 nm": 91}, "permittivity_at_633_nm": {"ε1": -41, "ε2": 14}, "interband_ε2": {"0.5 eV": 174, "0.75 eV": 116, "1 eV": 95, "1.25 eV": 47, "1.5 eV": 30, "2 eV": 12, "3 eV": 3.6, "5 eV": 0.8}, "plasmonic_quality_−ε1/ε2_at_633_nm": 2.9, "colour_CIELAB": {"L*": 96, "a*": 0, "b*": 0, "C*": 0}, "sunlight_absorbed_by_an_opaque_piece_percent": 10, "daylight_through_a_10_nm_film_percent": 15, "width_of_hyperbolic_range_eV": 0.0, "absorption_of_a_small_sphere_in_water_um2_per_um3": {"400 to 700 nm": 3.5, "700 to 1350 nm": 0.86}, "mean_interband_ε2_from_800_to_2500_nm": 87}, "structure": {"cell": {"a": 3.529, "b": 15.797, "c": 5.224}, "sites": [["Mg", "4c", 0, 0.1068, 0.25], ["In", "4c", 0, 0.4419, 0.25], ["In", "4c", 0, 0.7724, 0.25]], "relaxed_in": "r²SCAN", "starting_structure": "a calculated one from the Alexandria database"}, "ground_state": {"method": "r²SCAN", "program": "dft", "energy_above_hull_meV_per_atom": 49, "magnetic_order": "none"}, "notes_on_the_results": {"notes": ["The free electrons' plasma energy is 8.24 eV (8.6 along a, 7.3 along b and 8.7 along c). The plasmon is given for light polarised along c, where the crystal conducts best. With the transitions between bands, the lowest plasmon lies at 11.23 eV, where that polarisation's ε₁ rises through zero and ε₂, with the free electrons' part, is 0.08.", "For light polarised along c, the ε₂ of the transitions between bands is already over 1 at 0.3 eV, the lowest energy that is looked at, so no onset is given. But it falls under 1 higher up. Counting only energies below 5 eV, it stays there longest from 4.40 eV, and that stretch lasts up to 20 eV, as far as is looked. A clear window, in which it stays under 1 just above the plasmon, is looked for only where the plasmon lies under 5 eV.", "At 633 nm, depending on the polarisation, it reflects 91% along a, 88% along b and 93% along c, a contrast of 4 points by the unrounded values.", "The absorption of a small sphere of it in water has no strong, clear peak between 0.5 and 5 eV, but rises to 92 μm² per μm³ by 5 eV. The sphere's plasmon needs ε₁ near −3.5 and a small ε₂.", "The remaining notes are on the crystal's structure and ground state.", "Another structure of this formula, one built by analogy with a form of MgAl₂, in space group I4_1/amd, lies 31 meV per atom below the crystal."]}, "run_times": {"this_property": ["r²SCAN single point with independent-particle optics (6 atoms, 450 k-points, 225-point k-mesh for the optics, 79 bands, k·p interpolation between the k-points): 60 s on 4 vCPUs (Intel Xeon)."]}}